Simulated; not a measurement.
{"formula": "Pt2Al", "space_group": "Pnma", "property": "lattice thermal conductivity", "of": {"temperature_K": 600}, "method": {"name": "the phonons' Boltzmann equation with three-phonon, four-phonon and isotope scattering but none by electrons, and wave-like tunnelling between branches, on forces from r²SCAN", "program": "The DFT code, phono3py 4.13 and FourPhonon 1.3, with our own scripts for the force constants", "known_error": "In our test on six metals, against the lattice's part in published calculations that have the electrons' scattering, three came within 15% and three were about 2 to 4 times too high, and four carbides and nitrides that we checked for their high values were 4 to 9 times too high."}, "notes": ["The conductivity is a mean over directions, for the perfect lattice as it is at 0 K, whether or not that survives to this temperature.", "The force constants were fitted to the forces in 118 randomly displaced supercells, without the long-range forces of Born charges, which need a gap.", "In r²SCAN the crystal has no gap, or one of under 0.1 eV. Heat that electrons carry, which is most of a good metal's, is left out, and so is their scattering of phonons. In our test, InAs, InSb and black phosphorus, whose calculated gaps are under 0.1 eV, came within 13% of their measured conductivities. Cu, TiC and θ-TaN came within 15% of the lattice's part in published calculations that have that scattering, but W was 4 times as high. Al was about 2 to 3.5 times as high as published even without it. TiN, HfN, TaC and NbC, which were checked for their high values, were 4 to 9 times as high as published lattice parts.", "The strongest bonds set the cubic forces' share, which says little of a loosely held atom.", "The carriers' medians are weighted by the heat that each mode carries, and that of the free path needn't be the product of the other two. These medians follow whichever modes still carry the heat, so more scattering can raise them.", "Branches are counted from the lowest at each wavevector.", "The phonons' mesh has 693 wavevectors, and a listed mode's share of the heat is that of all its equivalent wavevectors together. The modes nearest Γ also stand for the longer waves that the mesh misses, so their shares, and those of the lowest frequencies, depend on the mesh. The four-phonon rates are sampled at random, so the lifetime and share of a mode that is scattered mostly that way can be far off.", "Tunnelling between branches is in the conductivity, and is left out of the shares of the heat and of the medians. Tunnelling isn't calculated again for any figure in grains, with one isotope or without four-phonon scattering.", "The grains' walls are taken to scatter every phonon.", "The heat capacity and the diffusivity too are the vibrations' alone.", "The supercells' electrons are smeared by 0.2 eV, which weakens any anomaly that comes from the Fermi surface.", "Wavevectors q are in the reciprocal axes of the conventional cell.", "The values leave out spin–orbit coupling."], "caution": "Some of these results are doubtful; see the notes after them.", "structure": {"cell": {"a": 5.419, "b": 4.07, "c": 7.939}, "sites": [["Pt", "4c", 0.0454, 0.25, 0.2092], ["Pt", "4c", 0.1593, 0.25, 0.5684], ["Al", "4c", 0.1892, 0.25, 0.8962]], "relaxed_in": "r²SCAN", "starting_structure": "a calculated one from the Materials Project"}, "values": {"conductivity_W_per_m_K": 1.3, "conductivity_by_axis_W_per_m_K": {"a": 1.4, "b": 1.4, "c": 0.99}, "isotopically_pure_conductivity_W_per_m_K": 1.3, "conductivity_in_100_nm_grains_W_per_m_K": 1.1, "lattice_thermal_diffusivity_mm2_per_s": 0.45, "isochoric_heat_capacity_MJ_per_m3_K": 2.79, "heat_carriers": {"median_free_path_nm": 6.1, "median_speed_km_per_s": 1.8, "median_lifetime_ps": 3.0, "percent_of_heat_capacity_that_carries_half_the_heat": 1.1}, "frequency_below_which_heat_is_carried_cm-1": {"50%": 48, "90%": 124}, "percent_of_heat_by_frequency_cm-1": {"0 to 20": 9, "20 to 40": 30, "40 to 60": 24, "60 to 80": 12, "80 to 100": 9, "100 to 120": 6, "120 to 140": 6, "140 to 160": 3, "over 160": 3}, "percent_of_heat_by_branch": {"1": 15, "2": 19, "3": 28, "4": 3, "5": 5, "6": 2, "7 to 36": 27}, "modes_that_carry_the_most_heat": [{"branch": 3, "at": "q = (0, 1/11, 0)", "equivalent_wavevectors": 2, "frequency_cm-1": 32, "speed_km_per_s": 4.2, "lifetime_ps": 18, "percent_of_heat": 4.5}, {"branch": 3, "at": "q = (1/9, 0, 0)", "equivalent_wavevectors": 2, "frequency_cm-1": 30, "speed_km_per_s": 4.2, "lifetime_ps": 20, "percent_of_heat": 4.3}, {"branch": 3, "at": "q = (0, 0, 1/7)", "equivalent_wavevectors": 2, "frequency_cm-1": 26, "speed_km_per_s": 4.2, "lifetime_ps": 19, "percent_of_heat": 3.5}, {"branch": 3, "at": "q = (1/9, 0, 1/7)", "equivalent_wavevectors": 4, "frequency_cm-1": 37, "speed_km_per_s": 3.9, "lifetime_ps": 9.6, "percent_of_heat": 3.0}, {"branch": 3, "at": "q = (1/9, 1/11, 0)", "equivalent_wavevectors": 4, "frequency_cm-1": 45, "speed_km_per_s": 4.1, "lifetime_ps": 7.8, "percent_of_heat": 2.9}, {"branch": 3, "at": "q = (1/9, 1/11, 1/7)", "equivalent_wavevectors": 8, "frequency_cm-1": 50, "speed_km_per_s": 3.9, "lifetime_ps": 5.0, "percent_of_heat": 2.8}, {"branch": 3, "at": "q = (0, 1/11, 1/7)", "equivalent_wavevectors": 4, "frequency_cm-1": 41, "speed_km_per_s": 4.0, "lifetime_ps": 7.6, "percent_of_heat": 2.6}, {"branch": 2, "at": "q = (1/9, 0, 1/7)", "equivalent_wavevectors": 4, "frequency_cm-1": 20, "speed_km_per_s": 2.1, "lifetime_ps": 17, "percent_of_heat": 1.6}], "heat_capacity_weighted_anharmonic_linewidth_percent_of_frequency": 6.0, "cubic_forces_at_classical_thermal_displacements_percent_of_harmonic": 27, "four_phonon_percent_of_heat_carrying_phonons_scattering": 17, "tunnelling_percent_of_conductivity": 18}, "ground_state": {"method": "r²SCAN", "program": "dft", "energy_above_hull_meV_per_atom": 0, "magnetic_order": "none"}, "notes_on_the_results": {"notes": ["The conductivity would be 18% higher without four-phonon scattering, and 1% lower in the relaxation-time approximation.", "Our own correction for the longest sound waves, which phono3py's mesh samples poorly, gives 11% of the conductivity.", "At 600 K its phonons are strongly damped. Heat then also shifts their frequencies, which is left out, and can change the value by a third or more.", "A separate calculation of its harmonic spectrum, by frozen waves, found no imaginary mode at its own wavevectors."]}, "run_times": {"this_property": ["Drawing of randomly displaced supercells: 2 s on 4 vCPUs (AMD EPYC).", "r²SCAN single point, 122 runs: from 17 s (36 atoms, 36 k-points) to 2.1 min (60 atoms, 4×4×4 k-mesh) on 16 vCPUs (AMD EPYC), summing to 71 min.", "phono3py and FourPhonon, phonon Boltzmann transport with three-phonon scattering and randomly sampled four-phonon processes, after a fit of force constants to given forces (12 atoms, 693 three-phonon q-points): 2.8 min on 16 vCPUs (AMD EPYC).", "Together these used 20 vCPU-hours."]}}